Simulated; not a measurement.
{"formula": "KY3F10", "space_group": "Fm-3m", "property": "point defect", "of": {"defect": "Y on K's site"}, "method": {"name": "r²SCAN supercell at one k-point, searched from several starting structures in PBEsol, corrected for its size, and set against HSE06's band edges", "program": "VASP 6.6.1, with our DFT code for the band edges and the permittivity, and pydefect 0.10.1 for the correction"}, "notes": ["This Y has its usual valence at a charge of +2, so at −2 the last electrons may be trapped on the host's atoms beside it. Only the nearest neighbours are listed, so longer bonds may be left out.", "The remaining notes are on the crystal's structure and ground state.", "The gap of a halide in r²SCAN is typically 25 to 35% too narrow, by our tests."], "caution": "Some of these results are doubtful; see the notes after them.", "values": {"stable_charges": null, "transition_levels": null, "formation_energy_with_fermi_level_at_valence_band_top_eV": null, "formation_energy_with_fermi_level_in_mid_gap_eV": null}, "structure": {"cell": {"a": 11.54}, "sites": [["K", "8c", 0.25, 0.25, 0.25], ["Y", "24e", 0.2599, 0, 0], ["F", "32f", 0.3879, 0.3879, 0.3879], ["F", "48h", 0, 0.1659, 0.1659]], "relaxed_in": "r²SCAN", "starting_structure": "a measured one from the Crystallography Open Database"}, "ground_state": {"method": "r²SCAN", "program": "our DFT code", "energy_above_hull_meV_per_atom": 0, "magnetic_order": "none"}, "notes_on_the_results": {"notes": ["Charges from +2 to −2 were calculated, in a supercell of 112 atoms whose images lie 11.5 Å apart. There, at one mean-value k-point, away from Γ, VASP relaxed 17 defect structures with PBEsol, and then, with r²SCAN, the best at each charge that the defect held. A relaxation stops, often at its first step in the second functional, once it is predicted to gain under 4 meV more in the first or 8 meV in the second, and that gain is counted. One that runs out of steps may have up to 50 meV left. The size correction (after Kumagai and Oba) uses a static permittivity of 9.4.", "The band edges are HSE06's, by our DFT code, 9.2 eV apart. Aligned by the mean electrostatic potential, HSE06's valence-band top lies 1.06 eV below r²SCAN's, and its conduction-band bottom 0.46 eV above r²SCAN's, whose gap is 7.64 eV with the supercell's settings. Unless it is said below, a deep level stays put while those edges move, so its depth changes by that edge's shift.", "The defect's levels aren't settled, since at a charge of +1 and 0 a run didn't finish or didn't settle.", "The study goes on without counting those runs of the defect, so none of the numbers below is settled. As the Fermi level rises through the gap, the defect's charge goes from +2 to +1, then −2. (+2/+1) lies 6.63 eV above the valence-band top and 2.54 eV below the conduction-band bottom: its electron traps itself on a single Y (one with 9 F neighbours). That comes from the closed shell's own orbital, counted from the band edge, which avoids the self-interaction that spreads such a carrier. This level moves with that edge, so HSE06's shift is no part of its depth. (+1/−2) isn't settled: it comes out 8.41 eV above the valence-band top and 0.75 eV below the conduction-band bottom, but would move towards the trapped electron's level by as much as that one is too deep, divided by its change of charge. The crossing (+2/−2) doesn't depend on that, and lies 7.96 eV above the valence-band top.", "At a charge of +2, it has 9 F at 2.24 to 3.08 Å, where K had 16 F at 2.76 to 3.19 Å (of which 7 F are now 3.56 to 3.75 Å away), and lies 0.9 Å off the site. At a charge of −2, it has 10 F at 2.21 to 3.23 Å, where K had 16 F at 2.76 to 3.19 Å (of which 6 F are now 3.62 to 3.67 Å away), and lies 0.5 Å off the site, and one F atom has moved 1.1 Å towards the defect's site. At a charge of +1 the defect has the trapped electron. 92% of its orbital is on one Y. The Y's 9 bonds to F, of 2.24 to 3.08 Å, change by between −0.35 and +0.56 Å. The Y moves 0.33 Å relative to those neighbours.", "Formation energy, not settled: −3.25 eV with the Fermi level in mid-gap (−12.42 eV at the valence-band top and 1.11 eV at the conduction-band bottom), under the conditions of growth that favour the defect most, with chemical potentials, counted from the elements at 0 K, of 0.00 eV for Y and −0.40 eV for K, in equilibrium with elemental Y and solid YF₃ from the Materials Project. Under the conditions that favour it least, it costs 9.89 eV more. Where the energy is below zero, the defect would form until it had moved the Fermi level.", "At a charge of +1 the defect can capture a hole from the valence-band top, which frees 6.63 eV. Its luminescence isn't settled, since its levels aren't, so these numbers are only for information. The atoms then move, by 4.3 amu^½ Å in mass-weighted distance, and give 1.67 eV to phonons, so the emission peaks at 4.95 eV. Of that relaxation, 0.54 eV is the correction for the cell's size, mostly for the ions' polarisation beyond it. The motion and its forces are only those within the cell. By the forces that set off that motion, the phonons' mean energy is 41 meV, and so the Huang–Rhys factor is 41. That makes the band 0.62 eV wide at half its height in the cold, and 0.76 eV at 300 K. The two states' parabolas cross 3.7 eV up, which is the classical barrier to capture without light. Any error in HSE06's gap passes into these energies.", "At a charge of +1 and 0 at least one starting structure didn't settle, or rearranged the whole cell, and is left out."], "on_the_method": {"known_error": "This sort of defect wasn't checked systematically, but donors' levels deeper than 0.1 eV were 0.4 eV from measured ones on average, and anion vacancies' 0.6 eV; formation energies were 0.5 eV off for Schottky and Frenkel pairs, nearly all in halides, and a like calculation of neutral oxygen vacancies was 0.8 eV off."}}, "run_times": {"this_property": ["Our DFT code, r²SCAN single point (28 atoms, 3×3×3 k-mesh): 7 s on 4 vCPUs (AMD EPYC).", "Our DFT code, HSE06 single point (28 atoms, 16 k-points): 31 s on 16 vCPUs (AMD EPYC).", "Our DFT code, r²SCAN single point with band energies (28 atoms, 4×4×4 k-mesh, bands at 4 k-points): 10 s on 4 vCPUs (AMD EPYC).", "Our DFT code, r²SCAN DFPT Γ-point phonons, permittivity and Born charges with their ground state (28 atoms, 3×3×3 k-mesh, further k-points of its own for the field's response): 38 s on 16 vCPUs (AMD EPYC).", "pydefect, finite-size charge corrections, 20 runs: 2 to 4 s each on 4 vCPUs, summing to 52 s.", "Its runs, timed or not, include those on the perfect crystal, and any on an element, but not those behind its hull of competing phases."]}}